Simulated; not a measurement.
{"formula": "InAs", "space_group": "F-43m", "property": "a dopant's or impurity's charge states, levels and formation energy", "of": {"defect": "Ba on In's site"}, "series": ["Guests on In's site in InAs (F-43m)", "Ba on In's site in different crystals"], "results": {"r²SCAN+rVV10": {"method": {"name": "r²SCAN+rVV10 supercell at one k-point, searched from several starting structures in PBEsol, corrected for its size, and set against HSE06's band edges, with the energies of the states that are stable or nearly so from a larger supercell of 128 atoms at four k-points", "program": "VASP 6.6.1 for the supercells and the alignment of the band edges, and our DFT code for the host's permittivities, gap in HSE06 and competing phases, with our own scripts for the search, the relaxations and the size correction", "known_error": "As it's run here, 23 levels of single acceptors were 0.20 eV from measured ones on average, or 48% of their mean depth, and mostly too deep. It gave no value for 1 more, which may be the harder ones. For impurities of all sorts it missed our pass mark in Ge, since it lacked over a fifth of the levels and it often mistook the change from one guest to another: 29 levels were 24% of the gap off on average, and mostly too high. The tests of the method as it's run here weren't blind: the calculation, and our rules for which values count, were refined after results on those cases had been seen, though nothing was fitted to them. With earlier builds and no larger supercell, a blind test missed our pass mark on 15 acceptors, whose depths were 0.20 eV from measured ones on average (75% of the mean depth), and mostly too large. Formation energies were checked only for 8 interstitial 3d metals in Si, and were 0.43 eV (16%) from measured ones on average, and mostly too low.", "formation_energies": "They are VASP's, all lowered by 0.01 eV, which is our DFT code's difference from it on single points at a charge of 0, each with its own elements. That is because VASP's PAW files here are lighter."}, "values": {"host_band_gap_in_HSE06_eV": 0.43, "stable_charges": [1, 0], "transition_levels": [{"charges": "+1/0", "above_valence_band_eV": 0.2, "below_conduction_band_eV": 0.22}], "formation_energy_with_fermi_level_at_valence_band_top_eV": {"+1": 2.34, "0": 2.55, "-1": 3.3}, "formation_energy_with_fermi_level_in_mid_gap_eV": 2.55, "growth_for_these_energies": {"favours_the_defect": "most", "chemical_potentials_from_elements_at_0_K_eV": {"Ba": -2.63, "In": -0.55}, "in_equilibrium_with": ["solid BaAs₃ from the Materials Project", "solid Ba₃In₂As₄ (structure by analogy)"]}, "unpaired_electrons": {"+1": 0, "0": 1}}, "bader_charges": {"method": "Bader's partition of r²SCAN+rVV10's density in our DFT code, on VASP's structures and spins, in units of e. They are usually much smaller than formal charges.", "by_the_cell's_charge": {"+1": {"guest": 1.33, "atom_that_it_replaces": 0.84, "nearest_neighbours": [{"element": "In", "count": 2, "mean_charge": 0.77, "in_the_perfect_crystal": 0.84}, {"element": "As", "count": 6, "mean_charge": -0.84, "in_the_perfect_crystal": -0.84}]}, "0": {"guest": 1.31, "atom_that_it_replaces": 0.84, "nearest_neighbours": [{"element": "As", "count": 4, "mean_charge": -0.87, "in_the_perfect_crystal": -0.84}]}}}, "second_code": {"method": "Our DFT code repeated the stable states in r²SCAN+rVV10 as single points on VASP's structures and spins, with its own PAW files and its own energies of the elements. It then searched each for a lower electronic state, with the spin free and the atoms held. The structures, the band edges, any change in a larger supercell and any hydrogen-like estimate are taken from the first calculation, so those aren't checked.", "levels_above_valence_band": {"(+1/0)": {"VASP_eV": 0.2, "dft_eV": 0.21, "difference_as_percent_of_the_gap": 2.1}}, "formation_energy_from_the_elements_in_mid_gap": {"VASP_eV": 0.48, "dft_eV": 0.46, "difference_as_percent": -3.2}, "search_by_charge": {"+1": "It found no state more than 0.05 eV lower.", "0": "It found no state more than 0.05 eV lower."}}}, "HSE06": {"method": {"name": "HSE06 supercell at one k-point, with the atoms relaxed from where r²SCAN+rVV10 left them after a search in PBEsol, and from its own state with a further hole, and corrected for its size, with r²SCAN+rVV10's changes of energy in a larger supercell of 128 atoms at four k-points", "program": "Our DFT code, after the semilocal runs in VASP 6.6.1, with our own scripts for the search, the relaxations and the size correction", "known_error": "As it's run here, 22 levels of single acceptors were 0.12 eV from measured ones on average, or 29% of their mean depth. It gave no value for 2 more, which may be the harder ones. For impurities of all sorts it missed our pass mark in Ge, since it lacked over a fifth of the levels and it often mistook the change from one guest to another: 30 levels were 24% of the gap off on average, and mostly too high. The tests of the method as it's run here weren't blind: the calculation, and our rules for which values count, were refined after results on those cases had been seen, though nothing was fitted to them."}, "values": {"host_band_gap_eV": 0.43, "stable_charges": [1, 0], "further_charges_may_be_stable": true, "transition_levels": [{"charges": "+1/0", "above_valence_band_eV": 0.22, "below_conduction_band_eV": 0.21}]}}, "DD-RSH-CAM": {"method": {"name": "DD-RSH-CAM supercell at one k-point, with the atoms relaxed from where r²SCAN+rVV10 left them after a search in PBEsol, and from its own state with a further hole, and corrected for its size, with r²SCAN+rVV10's changes of energy in a larger supercell of 128 atoms at four k-points", "program": "Our DFT code, after the semilocal runs in VASP 6.6.1, with our own scripts for the search, the relaxations and the size correction", "known_error": "As it's run here, 20 levels of single acceptors were 0.53 eV from measured ones on average, or 122% of their mean depth, and mostly too deep. We count that as a miss. It gave no value for 4 more, which may be the harder ones. For impurities of all sorts it missed our pass mark in Ge, since it lacked over a fifth of the levels and it often mistook the change from one guest to another: 30 levels were 23% of the gap off on average, and mostly too high. The tests of the method as it's run here weren't blind: the calculation, and our rules for which values count, were refined after results on those cases had been seen, though nothing was fitted to them."}, "values": {"host_band_gap_eV": 0.53, "stable_charges": [1, 0], "further_charges_may_be_stable": true, "transition_levels": [{"charges": "+1/0", "above_valence_band_eV": 0.3, "below_conduction_band_eV": 0.23}]}}}, "agreement": "The functionals r²SCAN+rVV10, HSE06 and DD-RSH-CAM agree that this defect can turn positive (a donor level), and that it is stable at a charge of +1 and 0. A level counts here however deep it is, and needn't dope the crystal. Further charges may be stable in HSE06 and DD-RSH-CAM. The one level that can be compared is (+1/0): r²SCAN+rVV10, HSE06 and DD-RSH-CAM put it 47%, 51% and 57% of the way up their gaps, and differ by 10% of the gap. These results aren't independent: the hybrids start from r²SCAN+rVV10's structures and spins, from each other's, or from their own with a further hole, and try no other charge, and r²SCAN+rVV10 takes HSE06's band edges.", "formation_energy_from_the_elements_in_mid_gap": {"about": "The guest comes from its element at 0 K, and any atom that it replaces returns to its own, so no compound limits their chemical potentials. The Fermi level is in the middle of HSE06's gap, and each method has its own lowest charge there. The elements have r²SCAN's structures and magnetic orders in each method, but for weak moments and moves worth under 0.05 eV, and any change that r²SCAN found in a larger supercell is added in each, unless the notes on HSE06 say otherwise. Unless it's noted otherwise, the r²SCAN and rev-vdW-DF2 values are VASP's, shifted by our DFT code's difference from it on single points in r²SCAN. The HSE06 value comes from the same code and supercells as its levels, with no dispersion forces. The rev-vdW-DF2 value comes from single points in VASP on r²SCAN's structures and spins, at each charge within 0.5 eV of the lowest in r²SCAN. HSE06's and rev-vdW-DF2's formation energies haven't been checked against measurements. The charge in mid-gap is 0 in r²SCAN+rVV10, +1 in HSE06, +1 in rev-vdW-DF2.", "r²SCAN+rVV10": {"program": "VASP, shifted towards our DFT code", "charge": 0, "energy_eV": 0.46}, "HSE06": {"program": "our DFT code", "charge": 1, "energy_eV": 0.82, "by_charge_with_fermi_level_at_valence_band_top_eV": {"+1": 0.6, "0": 0.82}}, "rev-vdW-DF2": {"program": "VASP, shifted towards our DFT code", "charge": 1, "energy_eV": 0.05}, "agreement": {"on_the_sign": "too near zero to tell", "spread_eV": 0.77, "spread_as_percent_of_the_mean_size": 174}}, "explaining_quantities": {"about": "These are for the first supercell, and the charges that came out stable, except those whose energy is only an estimate. Each functional relaxes from the last one's structure, and stops once it's predicted to gain under 8 meV more (16 in r²SCAN, after its first step), so distances may be a few hundredths of an Å off its own minimum, or still the last one's. One k-point can split bonds that should be equal, by as much as 6% for a soft centre in a narrow gap, and so a splitting of that size doesn't show a real distortion. A guest's move off its site may be false too. Orbitals are Kohn–Sham ones at the supercell's one k-point, which misses the band edges, and count from that functional's own valence-band top with no correction for the cell's charge, so they aren't transition levels. The nearest atoms needn't all be bonded.", "host_band_edges_on_r²SCAN+rVV10's_structure_with_the_mean_potentials_aligned": {"r²SCAN+rVV10": {"valence_band_top_eV": 0.0, "conduction_band_bottom_eV": 0.13}, "HSE06": {"valence_band_top_eV": -0.16, "conduction_band_bottom_eV": 0.26}}, "host_static_permittivity_in_HSE06_principal_values": [14.7, 14.7, 14.7], "r²SCAN+rVV10": {"moments_and_shares": "within VASP's atomic spheres", "nearest_atoms_of_the_replaced_atom_Å": {"As": [2.63, 2.63, 2.64, 2.64]}, "by_charge": {"+1": {"nearest_atoms_Å": {"As": [3.04, 3.14, 3.21, 3.22, 3.56, 3.57], "In": [3.67, 3.68, 3.77, 3.78]}, "guest_off_its_site_Å": 1.38, "largest_move_of_a_host_atom_Å": 1.27, "the_cell's_moment_μB": 0, "highest_filled_orbital": {"eV": -0.2, "percent_on_the_guest": 0}, "lowest_empty_orbital": {"eV": 1.15, "percent_on_the_guest": 4}}, "0": {"nearest_atoms_Å": {"As": [2.99, 3.06, 3.16, 3.18], "In": [3.65, 3.7]}, "guest_off_its_site_Å": 1.29, "largest_move_of_a_host_atom_Å": 1.26, "the_cell's_moment_μB": 1, "moment_on_the_guest_μB": 0.03, "highest_filled_orbital": {"eV": 0.36, "percent_on_the_guest": 5}, "lowest_empty_orbital": {"eV": 0.85, "percent_on_the_guest": 6}}}}, "HSE06": {"moments_and_shares": "Hirshfeld's and Voronoi's, in our DFT code", "nearest_atoms_of_the_replaced_atom_Å": {"As": [2.63, 2.63, 2.64, 2.64]}, "by_charge": {"+1": {"nearest_atoms_Å": {"As": [3.02, 3.14, 3.19, 3.19, 3.59, 3.59], "In": [3.66, 3.67]}, "guest_off_its_site_Å": 1.35, "largest_move_of_a_host_atom_Å": 1.27, "the_cell's_moment_μB": 0, "highest_filled_orbital": {"eV": -0.26, "percent_on_the_guest": 0}, "lowest_empty_orbital": {"eV": 1.51, "percent_on_the_guest": 5}}, "0": {"nearest_atoms_Å": {"As": [2.97, 3.03, 3.13, 3.15], "In": [3.69]}, "guest_off_its_site_Å": 1.17, "largest_move_of_a_host_atom_Å": 1.15, "the_cell's_moment_μB": 1, "moment_on_the_guest_μB": 0.08, "highest_filled_orbital": {"eV": 0.24, "percent_on_the_guest": 6}, "lowest_empty_orbital": {"eV": 1.11, "percent_on_the_guest": 7}}}}, "DD-RSH-CAM": {"moments_and_shares": "Hirshfeld's and Voronoi's, in our DFT code", "nearest_atoms_of_the_replaced_atom_Å": {"As": [2.63, 2.63, 2.64, 2.64]}, "by_charge": {"+1": {"nearest_atoms_Å": {"As": [3.02, 3.13, 3.17, 3.17, 3.57, 3.57], "In": [3.65, 3.66, 3.77]}, "guest_off_its_site_Å": 1.37, "largest_move_of_a_host_atom_Å": 1.27, "the_cell's_moment_μB": 0, "highest_filled_orbital": {"eV": -0.25, "percent_on_the_guest": 0}, "lowest_empty_orbital": {"eV": 1.56, "percent_on_the_guest": 6}}, "0": {"nearest_atoms_Å": {"As": [2.97, 3.03, 3.12, 3.12], "In": [3.66, 3.68]}, "guest_off_its_site_Å": 1.25, "largest_move_of_a_host_atom_Å": 1.22, "the_cell's_moment_μB": 1, "moment_on_the_guest_μB": 0.08, "highest_filled_orbital": {"eV": 0.3, "percent_on_the_guest": 5}, "lowest_empty_orbital": {"eV": 1.19, "percent_on_the_guest": 6}}}}}, "structure": {"host": {"relaxed_in": "r²SCAN+rVV10", "relaxed_by": "our DFT code", "cell": {"a": 6.082}, "sites": [["In", "4a", 0, 0, 0], ["As", "4c", 0.25, 0.25, 0.25]], "starting_structure": "a measured one from the Crystallography Open Database"}, "defect_in_r²SCAN+rVV10": {"supercell_vectors_Å": [[9.123, 0.0, -9.123], [0.0, 9.123, -9.123], [9.123, 9.123, 0.0]], "the_16_nearest_atoms_from_the_guest_by_charge_Å": {"+1": [["As", 2.15, -0.16, -2.13], ["As", -2.19, -0.48, 2.19], ["As", 1.44, 2.65, 1.09], ["As", -1.11, 2.65, -1.45], ["As", -1.27, -2.93, -1.58], ["As", 1.59, -2.93, 1.28], ["In", -3.2, -1.79, -0.06], ["In", 0.06, -1.78, 3.21], ["In", 0.33, -1.64, -3.38], ["In", 3.39, -1.64, -0.31], ["In", 3.14, 1.45, 2.73], ["In", -2.74, 1.45, -3.14], ["In", -2.9, 1.96, 2.91], ["In", 0.18, -4.65, -0.16], ["As", -4.38, -0.11, -1.69], ["As", 1.7, -0.11, 4.38]], "0": [["As", 2.14, -0.37, -2.06], ["As", -2.04, -0.89, 2.11], ["As", -1.07, 2.59, -1.45], ["As", 1.51, 2.56, 1.13], ["In", -3.07, -1.98, -0.13], ["In", 0.21, -1.96, 3.14], ["As", -1.22, -3.17, -1.65], ["As", 1.73, -3.16, 1.29], ["In", 0.36, -1.8, -3.36], ["In", 3.44, -1.79, -0.28], ["In", -2.8, 1.51, 2.86], ["In", -2.69, 1.35, -3.14], ["In", 3.21, 1.34, 2.76], ["As", -4.29, -0.25, -1.68], ["As", 1.77, -0.25, 4.37], ["In", 0.25, -4.81, -0.17]]}}}, "notes": {"on all the methods": ["Charges from +1 to −1 were calculated, in a supercell of 54 atoms whose images lie 12.9 Å apart. There, at one mean-value k-point, away from Γ, VASP relaxed 37 defect structures with PBEsol, and then, with r²SCAN+rVV10, the best at each charge that the defect held. A relaxation stops, often at its first step in the second functional, once it is predicted to gain under 4 meV more in the first or 8 meV in the second (16 after its first step), and that gain is counted. One that runs out of steps may have up to 50 meV left. The size correction (after Kumagai and Oba) uses a static permittivity of 14.7, from our DFT code's perturbation theory with HSE06. Of the structures in PBEsol, 24 began from random distortions, at charges of +1 and 0. Where PBEsol left other forms near the best there, the lowest few were relaxed in r²SCAN+rVV10 too. Last, two in PBEsol began from the best structure of a nearby charge, which led to a lower state at a charge of −1. That stage, with its finds carried to nearby charges, lowered the first supercell's own state by 0.17 eV at −1. Since the first supercell's size can decide between close structures, one more of them, at a charge of 0, was relaxed in r²SCAN+rVV10 in a larger one too. No clearly lower state came of that.", "This Ba has no valence electron left to give once the defect's charge is −1, so at +1 the further holes are on the host's atoms.", "At a charge of +1 the larger supercell changed the energy by far more than is usual, so the two cells may have relaxed to different structures, and the energies and levels there are less sure.", "Only the nearest neighbours are listed, so longer bonds may be left out.", "Every value leaves out spin–orbit coupling, which in r²SCAN+rVV10 narrows the host's gap by 0.11 eV (80%).", "The host was relaxed with its symmetry kept. On a coarser k-mesh that both codes took, VASP's gap with the supercell's PAW files differs from our DFT code's in HSE06 by −0.006 eV (−1.5%), and in DD-RSH-CAM by −0.042 eV (−7.8%). The conduction-band bottom is set by our DFT code's gap, so depths below it from VASP's cells would change by as much against VASP's own.", "DD-RSH-CAM's share of exact exchange comes from the electronic permittivity in HSE06, since r²SCAN nearly closes the gap, and wasn't made self-consistent. Fitted to the screening in the random-phase approximation on r²SCAN's bands, its inverse range is 1.17 Å⁻¹.", "Spin–orbit coupling closes the host's gap in r²SCAN, or nearly does, and may invert its bands, so that gap's change may understate how far the edges move.", "The search can still miss a lower structure. In 91 settled defects of a random sample, twelve further random starting structures at each charge that they held lowered the least energy at some Fermi level by over 0.1 eV in 11, in r²SCAN's first supercell. The median of those falls was 0.4 eV (17% of the gap), and the largest 1.9 eV. Counting unstable charges too, 27 of 424 states fell by over 0.1 eV. This record's values include no such further random structures.", "At a charge of −1, the search's last stage replaced its earlier state, for a gain of under 0.5 eV. That earlier state could still be the lower in a larger supercell or a hybrid.", "To scale any error here, 0.1 eV is 23% of this crystal's gap in HSE06. The tests and other runs of ours that the methods' notes cite mostly used earlier builds of the programs."], "on r²SCAN+rVV10": ["Aligned by the mean electrostatic potential, HSE06's valence-band top lies 0.16 eV below r²SCAN+rVV10's, and its conduction-band bottom 0.14 eV above r²SCAN+rVV10's, whose gap is 0.13 eV with the supercell's settings. Unless it is said below, a deep level stays put while those edges move, so its depth changes by that edge's shift.", "With r²SCAN+rVV10, VASP also relaxed the states that are stable or nearly so in a larger supercell, of 128 atoms whose images lie 17.2 Å apart, and corrected them likewise. That changed their energies by +0.83 eV at +1 and +0.34 eV at 0. In that cell they and the perfect crystal were last relaxed with four k-points in place of one, which by itself changed their energies by up to 0.21 eV. The results include those changes, while the structures are the first cell's. Any other charge takes the change of the nearest one that was repeated. Counting from the valence-band top, the first cell alone gave (+1/0) shallow, under 0.01 eV from the conduction-band bottom by a hydrogen-like model. A still larger cell might move (+1/0) and the formation energy by up to as much again, either way.", "No negative state was found to be stable in the gap (though the crossing (0/−1) lies only 0.33 eV inside the conduction band).", "At a charge of 0, with one unpaired electron and 68% of the atoms' spin on three As, it has 4 As at 2.99 to 3.18 Å, where In had 4 As at 2.63 Å, and lies 1.3 Å off the site, and one As atom has moved 1.3 Å away from the defect's site. At a charge of +1, it has 6 As at 3.04 to 3.57 Å and 2 In at 3.67 Å, where In had 4 As at 2.63 Å, and lies 1.4 Å off the site, and one As atom has moved 1.3 Å away from the defect's site, and two As have formed a bond of 2.63 Å.", "The supercell's shape and volume were held, and the strain around this Ba reaches its images, so the formation energies may be too high or too low.", "The chemical potentials rest on energies at 0 K in r²SCAN+rVV10, by our DFT code, of the elements, the host and any competing phases, each relaxed within its symmetry and searched for lower magnetic states in small cells. Those phases were picked from lists of known and predicted crystals by earlier calculations and learned potentials' estimates, so one may have been missed. Unmeasured cells that seem to be only the host with a little of the guest weren't counted.", "The potentials depend on a compound of which our lists have no measured structure. If it isn't really so stable, the defect would usually cost less."], "on HSE06": ["Our DFT code then relaxed the perfect cell and four of the defect's structures in HSE06, on the same lattice but without dispersion forces. The perfect cell's atoms hardly moved. The valence-band top is the perfect cell's highest level, moved by HSE06's step from its k-point to the true top, and the gap of 0.4 eV is HSE06's by our DFT code.", "At each structure's end our DFT code searched for a lower electronic state, with the net spin free. The atoms were held in that search, so it can miss a state that is lower only once they have moved. For the states that count it found none more than 0.03 eV lower.", "At a charge of +1 the defect was also relaxed from this hybrid's state at a charge of 0, with a further hole put on another As nearby, which gave no clearly lower state with that hole trapped.", "With r²SCAN+rVV10, VASP also relaxed the states that are stable or nearly so in a larger supercell, of 128 atoms whose images lie 17.2 Å apart, and corrected them likewise. That changed their energies by +0.83 eV at +1 and +0.34 eV at 0. In that cell they and the perfect crystal were last relaxed with four k-points in place of one, which by itself changed their energies by up to 0.21 eV. HSE06 wasn't run in that cell, and its energies at those charges are given the same changes. A still larger cell might move a level by up to as much again, either way. Any other charge takes the change of the nearest one that was repeated.", "As the Fermi level rises through the gap, the defect's charge goes from +1 to 0. (+1/0) lies 0.22 eV above the valence-band top and 0.21 eV below the conduction-band bottom. No negative state was found to be stable in the gap (though the crossing (0/−1) lies only 0.27 eV inside the conduction band).", "Counting from the valence-band top, the study from r²SCAN+rVV10's energies, in the same gap, has (+1/0) at 0.21 eV.", "At a charge of 0, with one unpaired electron and 54% of the atoms' spin on two As, it has 4 As at 2.97 to 3.15 Å, where In had 4 As at 2.63 Å, and lies 1.2 Å off the site, and one As atom has moved 1.1 Å away from the defect's site. At a charge of +1, it has 6 As at 3.02 to 3.59 Å and 2 In at 3.67 Å, where In had 4 As at 2.63 Å, and lies 1.4 Å off the site, and one As atom has moved 1.3 Å away from the defect's site, and two As have formed a bond of 2.62 Å.", "The defect's own relaxation in HSE06 gained 0.02 eV at +1, 0.04 eV at 0 and 0.04 eV at −1.", "The search can miss holes that are trapped on separate anions, and the hybrid was given a further start for them only where its notes say so, on one choice of atoms. So a state with several holes may lie lower than any here, by some tenths of an eV or more, which would move or add levels on the valence band's side.", "By a count of its electrons this Ba is a single acceptor, with a closed shell at a charge of −1. That misses being stable by no more than this method can err, so it may well be stable."], "on DD-RSH-CAM": ["Our DFT code then relaxed the perfect cell and four of the defect's structures in DD-RSH-CAM, on the same lattice but without dispersion forces. The perfect cell's atoms hardly moved. The valence-band top is the perfect cell's highest level, moved by DD-RSH-CAM's step from its k-point to the true top, and the gap of 0.5 eV is DD-RSH-CAM's by our DFT code. DD-RSH-CAM's share of exact exchange falls from 100% at short range to 8% at long range, which is the inverse of the crystal's electronic permittivity, and is half way between at 0.4 Å.", "At each structure's end our DFT code searched for a lower electronic state, with the net spin free. The atoms were held in that search, so it can miss a state that is lower only once they have moved. For the states that count it found none more than 0.03 eV lower.", "At a charge of +1 the defect was also relaxed from this hybrid's state at a charge of 0, with a further hole put on another As nearby, which gave no clearly lower state with that hole trapped.", "With r²SCAN+rVV10, VASP also relaxed the states that are stable or nearly so in a larger supercell, of 128 atoms whose images lie 17.2 Å apart, and corrected them likewise. That changed their energies by +0.83 eV at +1 and +0.34 eV at 0. In that cell they and the perfect crystal were last relaxed with four k-points in place of one, which by itself changed their energies by up to 0.21 eV. DD-RSH-CAM wasn't run in that cell, and its energies at those charges are given the same changes. A still larger cell might move a level by up to as much again, either way. Any other charge takes the change of the nearest one that was repeated.", "As the Fermi level rises through the gap, the defect's charge goes from +1 to 0. (+1/0) lies 0.30 eV above the valence-band top and 0.23 eV below the conduction-band bottom. No negative state was found to be stable in the gap (though the crossing (0/−1) lies only 0.22 eV inside the conduction band).", "Counting from the valence-band top, the study from r²SCAN+rVV10's energies, in HSE06's gap of 0.4 eV, has (+1/0) at 0.21 eV. That puts (+1/0) 0.22 eV below HSE06's conduction-band bottom.", "At a charge of 0, with one unpaired electron and 52% of the atoms' spin on two As, it has 4 As at 2.97 to 3.12 Å, where In had 4 As at 2.63 Å, and lies 1.3 Å off the site, and one As atom has moved 1.2 Å away from the defect's site. At a charge of +1, it has 6 As at 3.02 to 3.57 Å and 2 In at 3.66 Å, where In had 4 As at 2.63 Å, and lies 1.4 Å off the site, and one As atom has moved 1.3 Å away from the defect's site, and two As have formed a bond of 2.62 Å.", "The defect's own relaxation in DD-RSH-CAM gained 0.01 eV at +1, 0.02 eV at 0 and 0.02 eV at −1.", "The search can miss holes that are trapped on separate anions, and the hybrid was given a further start for them only where its notes say so, on one choice of atoms. So a state with several holes may lie lower than any here, by some tenths of an eV or more, which would move or add levels on the valence band's side.", "By a count of its electrons this Ba is a single acceptor, with a closed shell at a charge of −1. That misses being stable by no more than this method can err, so it may well be stable."]}, "run_times": ["HSE06 single point, with a search for lower states, in our DFT code (54 atoms): 255 s on 8 vCPUs (AMD EPYC).", "HSE06 relaxation, with a search for lower states, in our DFT code, 3 runs (54 atoms): 146 to 3,094 s each on 8 vCPUs (AMD EPYC, Intel Xeon).", "HSE06 band edges of the host in our DFT code (2 atoms): 5 s on 16 vCPUs (AMD EPYC).", "HSE06 relaxation, with a search for lower states, in our DFT code, 2 runs (54 atoms): 16 to 25 s each on one H200.", "DD-RSH-CAM single point, with a search for lower states, in our DFT code (54 atoms): 230 s on 8 vCPUs (AMD EPYC).", "DD-RSH-CAM relaxation, with a search for lower states, in our DFT code, 3 runs (54 atoms): 110 to 1,363 s each on 8 vCPUs (AMD EPYC, Intel Xeon).", "DD-RSH-CAM band edges of the host in our DFT code (2 atoms): 8 s on 16 vCPUs (AMD EPYC).", "DD-RSH-CAM relaxation, with a search for lower states, in our DFT code, 2 runs (54 atoms): 18 to 21 s each on one H200.", "HSE06 single point of a reference in our DFT code, 2 runs (1 atoms): 9 to 15 s each on 8 vCPUs (AMD EPYC).", "r²SCAN+rVV10 single point, with a search for lower states, in our DFT code, 3 runs (54 atoms): 44 to 78 s each on 8 vCPUs (AMD EPYC).", "r²SCAN+rVV10 single point of a reference in our DFT code, 2 runs (1 atoms): 3 to 4 s each on 8 vCPUs (AMD EPYC)."]}